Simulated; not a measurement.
{"formula": "Sr3Cu2In9", "space_group": "Immm", "property": "orbital make-up of the electronic states", "method": {"name": "r²SCAN, with Löwdin's projections of the states", "program": "our DFT code", "known_error": "In our tests on 61 crystals, our DFT code and VASP agreed within 0.05 eV on a centre and 1 point on a share nine times in ten, but another choice of orbitals often changes a share by 10 to 60% of itself, and typically moves a centre by 0.1 eV, or by 0.3 for an early metal's d and 0.7 for a metal's p."}, "notes": ["Our DFT code projects the states on free atoms' orbitals, made orthogonal by Löwdin's method, and our own script averages over energy, so counts and shares are approximate.", "A shell's centre is the mean energy of the middle 80% of its filled states, over all its element's atoms, and its marks are the means around their 10% and 90% points. Its count includes its share of the bonds, so a formally empty shell has one too.", "Energies are from the Fermi level, and states are counted down to −12 eV, or −17 for In 5s and In 5p. A shell may have gaps between its marks, so its centre is a mean and needn't be a level. Weight in a distant band can pull a mark far out, and the centre too.", "Densities of states are of both spins, and are converged to about 5%, except beside narrow peaks and in dips. Those at the Fermi level are averaged over about 0.1 eV, so beside a steep edge they take in its tail.", "The rest of the states lies in shells that aren't named, such as most elements' outer s, or in no orbital, as between the atoms. Most metals' empty p shells aren't projected on, so their neighbours' counts and shares take in part of that weight.", "The empty d shell of Sr is projected on for the shares, and not for the counts.", "The d shell of Sr is wide enough to take in part of the neighbours' states, so its weight at the Fermi level can be too high.", "These states are calculated without spin–orbit coupling, which would split In 5p."], "structure": {"cell": {"a": 4.736, "b": 11.131, "c": 13.618}, "sites": [["Sr", "2a", 0, 0, 0], ["Sr", "4i", 0, 0, 0.314], ["Cu", "4h", 0, 0.2214, 0.5], ["In", "2d", 0.5, 0, 0.5], ["In", "8l", 0, 0.2815, 0.127], ["In", "8l", 0, 0.3672, 0.3409]], "relaxed_in": "r²SCAN", "starting_structure": "a calculated one from the Alexandria database"}, "values": {"filled_shells": {"Cu 3d": {"electrons_per_atom": 9.8, "centre_eV": -3.01, "lower_mark_eV": -3.5, "upper_mark_eV": -2.4}, "In 5s": {"electrons_per_atom": 1.2, "centre_eV": -5.77, "lower_mark_eV": -8.4, "upper_mark_eV": -1.9}, "In 5p": {"electrons_per_atom": 2.4, "centre_eV": -2.76, "lower_mark_eV": -6.8, "upper_mark_eV": -0.6}}, "states_at_the_fermi_level_per_eV_per_atom": 0.34, "mean_states_per_eV_per_atom_in_ranges_from_the_fermi_level": {"−1.5 to 0 eV": 0.43, "−0.3 to 0 eV": 0.34, "0 to 0.3 eV": 0.34, "0 to 1.5 eV": 0.35}, "shares_at_the_fermi_level_percent": {"In 5p": 51, "Sr 4d": 26, "In 5s": 13, "Cu 3d": 3, "the rest": 7}, "states_at_the_fermi_level_per_eV_per_atom_of_its_element": {"Sr 4d": 0.42, "Cu 3d": 0.073, "In 5s": 0.067, "In 5p": 0.27}}, "ground_state": {"method": "r²SCAN", "program": "our DFT code", "energy_above_hull_meV_per_atom": 59, "magnetic_order": "none"}, "notes_on_the_results": {"notes": ["Within 1.5 eV of the Fermi level the density of states, per eV and atom and averaged over about 0.1 eV, is highest (0.53) at −1.30 eV. Within 1.5 eV of the Fermi level it is lowest (0.30) at +1.15 eV."]}, "run_times": {"this_property": ["Our DFT code, r²SCAN single point with density of states, 2 runs (14 atoms, 8×8×8 k-mesh, 15×15×15 k-mesh for the density of states): 2.0 min each on 16 vCPUs (AMD EPYC).", "Of these, the runs added for the analysis of the shells (methods run: r²SCAN) used 31 vCPU-minutes.", "Of these, the runs added for the analysis of the Fermi level (methods run: r²SCAN) used 33 vCPU-minutes.", "A calculation may also rest on runs that weren't added for it."]}}